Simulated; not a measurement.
{"formula": "LaY5P6", "space_group": "C2/m", "property": "Bader charges", "method": {"name": "r²SCAN, with Bader's analysis of the density", "program": "our DFT code", "known_error": "In our tests on over 100 crystals, our DFT code's and VASP's mean charges of an element differed by 0.01 e in the median, and by about 0.3 e at most, in perchlorates, where our DFT code's match a calculation with all the electrons."}, "notes": ["A Bader charge is not an oxidation state: in a salt it's usually smaller, and in an alloy it also counts how the atoms share the space.", "Our own script averages the atoms' charges, and gives any maximum of the density on a bond between two like atoms of a non-metal or metalloid to those atoms.", "Electrons between the atoms, as in an electride, count as an atom's unless the density has a maximum there."], "structure": {"cell": {"a": 7.046, "b": 12.203, "c": 7.042, "beta": 109.5}, "sites": [["La", "2a", 0, 0, 0], ["Y", "2d", 0, 0.5, 0.5], ["Y", "4g", 0, 0.333, 0], ["Y", "4h", 0, 0.1656, 0.5], ["P", "4i", 0.2562, 0, 0.7457], ["P", "8j", 0.2446, 0.3295, 0.7453]], "relaxed_in": "r²SCAN", "starting_structure": "a calculated one from the Alexandria database"}, "values": {"mean_charges_e": {"La": 1.69, "Y": 1.87, "P": -1.84}, "mean_basin_volumes_Å3": {"La": 20.9, "Y": 15.3, "P": 31.3}}, "ground_state": {"method": "r²SCAN", "program": "our DFT code", "energy_above_hull_meV_per_atom": 16, "magnetic_order": "none"}, "run_times": {"this_property": ["Our DFT code, r²SCAN single point with Bader charges (12 atoms, 288 k-points): 12 s on 16 vCPUs (AMD EPYC)."]}}